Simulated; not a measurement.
{"formula": "AuPuF6", "space_group": "P-1", "property": "relaxed structure and formation energy", "method": {"name": "r²SCAN", "program": "dft", "known_error": "On compounds of Pa to Cm in our tests, with or without rVV10, it missed over 50 measured formation enthalpies by 0.07 to 0.08 eV per atom and 147 volumes by 2.2% on average."}, "notes": ["The values with spin–orbit coupling rest on a further run, with no atom moved and the spins started along c. All the others leave it out. With Pa to Cm we haven't tested the coupling's effect on the formation energy against measurement, and it can differ much between functionals and between programs.", "The hull is built from a list of measured and predicted phases of these elements, in the same method. Most of those were relaxed by a learned potential and then loosely by DFT, which in a few left the potential's cell as it was.", "In our tests the cohesive energies of 22 transition metals missed by 0.4 eV per atom on average, and a compound carries its elements' errors in proportion.", "In our tests the cohesive energies of Th to Cm missed by up to 1 eV per atom.", "The density takes Pu's mass number as 244.", "A label such as F1 counts that element's sites, in the structure's order.", "The formation energy is relative to fcc Au, distorted δ-Pu (not its usual form, antiferromagnetic in r²SCAN, unlike the real metal) and F₂ molecules.", "Our list of phases has no other structure of this formula, so none was compared.", "A partly filled 5f shell has several states in r²SCAN, and a calculation can end in one that is up to 0.1 eV per atom above the lowest, with another gap and another ranking of the magnetic orders. An order of the 5f electrons can distort a crystal far more here than it really does: in our tests it strained a cubic one by 3.5%.", "The moments on plutonium are the spins alone, without the orbital moment, which opposes the spin and is usually as large or larger. The real moments on plutonium, and their order, may be quite different, or they may vanish.", "Plutonium has no stable isotope, so this crystal is radioactive.", "Its gap is called direct or indirect in the zone of the magnetic cell, which is twice as large as the crystal's primitive cell and folds its bands. r²SCAN puts the filled 5f levels of plutonium too high and the empty ones too low, so the real gap may be much wider than r²SCAN's, as it was by 1.5 to 2 eV in our tests of three dioxides.", "r²SCAN can choose the wrong magnetic order, or give one to a crystal that really has none."], "caution": "Some of these results are doubtful; see the notes after them.", "values": {"formation_energy_eV_per_atom": -2.769, "energy_above_hull_meV_per_atom": 56, "cohesive_energy_eV_per_atom": 4.26, "band_gap_eV": 0.88, "gap_is_direct": false, "least_direct_gap_eV": 0.98, "density_g_per_cm3": 8.63, "volume_Å3_per_atom": 13.35, "magnetic_order": "antiferromagnetic", "kind_of_order_is_decided_in_this_method": false, "net_moment_μB_per_formula_unit": 0.0, "formation_energy_with_spin_orbit_eV_per_atom": -2.785, "band_gap_with_spin_orbit_eV": 0.9, "dimensions_of_bonding": 3, "is_polar": false, "nearest_neighbours_Å": {"Au–F": 2.08, "Pu–F": 2.25}, "neighbours": {"Au": "4 F (2 at 2.08 and 2 at 2.14 Å) [AuF₄ square, angles 82 to 98°]", "Pu": "8 F at 2.25 to 2.31 Å [distorted PuF₈ cube]", "F1": "2 Pu at 2.30 and 2.31 Å (118° apart)", "F2": "1 Au at 2.14 Å and 1 Pu at 2.25 Å", "F3": "1 Au at 2.08 Å and 1 Pu at 2.26 Å"}, "shortest_distances_of_other_pairs_Å": {"Au–Pu": 3.9, "Au–Au": 3.95, "Pu–Pu": 3.95}, "lowest_mixture_of_other_formulas": [{"formula": "PuF4", "space_group": "C2/c", "share_of_atoms": 0.625, "formation_energy_eV_per_atom": -3.897, "structure_is_from": "the Materials Project"}, {"formula": "Au3F8", "space_group": "P2_1/c", "share_of_atoms": 0.344, "formation_energy_eV_per_atom": -1.132, "structure_is_from": "the Materials Project"}, {"formula": "Au", "share_of_atoms": 0.031}], "energy_above_that_mixture_meV_per_atom": 56}, "structure": {"cell": {"a": 3.948, "b": 4.934, "c": 6.037, "alpha": 83.01, "beta": 80.84, "gamma": 67.18}, "sites": [["Au", "1a", 0, 0, 0], ["Pu", "1h", 0.5, 0.5, 0.5], ["F", "2i", 0.0755, 0.4348, 0.3104], ["F", "2i", 0.2463, 0.9359, 0.658], ["F", "2i", 0.4662, 0.7406, 0.1551]], "relaxed_in": "r²SCAN", "before_relaxation": {"source": "a calculated one from the Open Quantum Materials Database", "space_group": "R-3", "cell": {"a": 5.146, "c": 15.418}, "sites": [["Au", "3a", 0, 0, 0], ["Pu", "3b", 0, 0, 0.5], ["F", "18f", 0.0167, 0.3681, 0.9118]]}}, "notes_on_the_results": {"notes": ["A learned potential took the first steps in at least one of the crystal's relaxations, and DFT finished the one that gave this structure. No distortion of lower symmetry was looked for, except any that an order of spins or orbitals brings, so the crystal may be unstable against one.", "The crystal's relaxation began in space group R-3 with 8 atoms in the primitive cell, and didn't keep that symmetry.", "Through its 4 F, Au shares corners with 4 Pu. Through its 8 F, Pu shares edges with 2 Pu, and corners with 4 Au.", "The magnetic order is undecided, since the orders that were compared may have ended in different structures or states."]}, "run_times": {"relaxation_and_ground_state": ["The learned potential PET-OMat, first guess at the structure, which DFT may not use (8 atoms): 8 s on 4 vCPUs (AMD EPYC).", "r²SCAN single point, 36 runs (spin-polarised): from 19 s (8 atoms, 4×4×4 k-mesh, light settings) to 4.5 min (16 atoms, 200 k-points) on 4 vCPUs (Intel Xeon), summing to 47 min.", "r²SCAN single point, 19 runs (spin-polarised): from 19 s (16 atoms, 98 k-points, light settings) to 3.8 min (32 atoms, 50 k-points, light settings) on 16 vCPUs (Intel Xeon), summing to 25 min.", "r²SCAN relaxation, 16 runs (spin-polarised): from 19 s (8 atoms, 100 k-points, 2 steps) to 1.7 h (16 atoms, 144 k-points, 41 steps) on 16 vCPUs, summing to 3.0 h.", "r²SCAN relaxation, 2 runs (16 atoms, 96 k-points, spin-polarised): 3.2 min (2 steps) and 4.4 min (4 steps) on 4 vCPUs (Intel Xeon).", "r²SCAN relaxation, unconverged, 2 runs (spin-polarised): 12 min (16 atoms, 60 k-points, 30 steps) and 13 min (8 atoms, 294 k-points, 31 steps) on 16 vCPUs (Intel Xeon).", "r²SCAN single point with band energies (16 atoms, 200 k-points, bands at 315 k-points, spin-polarised): 2.7 min on 16 vCPUs (Intel Xeon).", "r²SCAN single point with band energies, 2 runs (16 atoms, spin-polarised): 2.2 min (72 k-points, bands at 14 k-points) and 2.3 min (200 k-points, bands at 21 k-points) on 4 vCPUs (Intel Xeon).", "r²SCAN+SOC single point with band energies (16 atoms, 72 k-points, bands at 14 k-points): 12 min on 4 vCPUs (Intel Xeon).", "Together these used 67 vCPU-hours."]}}